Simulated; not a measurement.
{"formula": "Ca3MgSe4", "space_group": "P4/mmm", "property": "refractive index and optical absorption", "method": {"name": "r²SCAN+rVV10 by independent particles, moved to HSE06's gap, without excitons, local fields, phonons or spin–orbit coupling", "program": "dft", "known_error": "In our tests on 54 crystals with direct gaps over 1.2 eV, it missed the refractive index measured below the gap by 3% on average, while Abbe numbers were about a quarter too high, and absorption near the edge was often only half the measured."}, "notes": ["The onsets share the error of HSE06's gap. In our tests on 150 semiconductors to which it gave 1 to 4 eV, HSE06 missed the measured gap by 0.3 eV on average, and was up to about 1 eV too narrow in ionic ones.", "The remaining notes are on the crystal's structure and ground state.", "The gap in r²SCAN+rVV10 is typically 20 to 30% too narrow, by our tests."], "caution": "Some of these results are doubtful; see the notes after them.", "values": {"refractive_index_at_long_wavelengths": 2.3, "electronic_permittivity": 5.27, "refractive_index_at_589_nm": 2.41, "birefringence_at_long_wavelengths": 0.001, "birefringence_at_589_nm": 0.004, "abbe_number": 15, "onset_of_direct_absorption_at_1_per_μm_eV": 3.5, "onset_above_band_gap_eV": 0.55, "onset_of_direct_absorption_at_10_per_μm_eV": 4.13, "direct_absorption_at_589_nm_per_μm": 0, "efficiency_of_an_ideal_solar_cell_0.5_μm_thick_by_direct_absorption_percent": 1.2}, "structure": {"cell": {"a": 4.118, "c": 11.569}, "sites": [["Ca", "1a", 0, 0, 0], ["Ca", "2h", 0.5, 0.5, 0.2546], ["Mg", "1b", 0, 0, 0.5], ["Se", "1c", 0.5, 0.5, 0], ["Se", "1d", 0.5, 0.5, 0.5], ["Se", "2g", 0, 0, 0.2596]], "relaxed_in": "r²SCAN+rVV10", "starting_structure": "a calculated one, made by putting other elements into a structure from the Materials Project or the Crystallography Open Database and relaxing it with the learned potential PET-OMat"}, "ground_state": {"method": "r²SCAN+rVV10", "program": "dft", "energy_above_hull_meV_per_atom": 34, "magnetic_order": "none"}, "notes_on_the_results": {"notes": ["Every transition is moved up by 0.51 eV, which makes the least direct gap 2.95 eV, as in HSE06. That is also its band gap.", "The transition across r²SCAN+rVV10's least direct gap, at Γ, is weak: its Kane energy 2|p|²/m is 0.08 eV, as a mean over polarisations (0.12 across c and 0.00 along c). That is summed over the 2 transitions within about 0.03 eV of the lowest. The first transition at that point whose mean Kane energy is 1 eV or more lies 0.52 eV higher.", "Direct absorption that is under 1 per μm, but can still matter in a thick piece, begins at the least direct gap of 2.95 eV.", "The polarisations' onsets lie close together: their spread, from where one reaches 1 per μm to where all do, is 0.02 eV.", "Up to 10 eV, the mean ε₂, smoothed, has peaks of 7.6 at 5.0 eV and 9.3 at 6.5 eV.", "Sunlight (AM1.5G) offers 2.2 mA/cm² above the band gap of 2.95 eV, of which a film 500 nm thick on a mirror, with no reflection at its front, absorbs 0.5. With only the radiative loss of a perfect absorber with that gap, a film's efficiency would be 1.2%.", "Spin–orbit coupling, which is left out, narrows the least direct gap by 0.15 eV, and may move the onsets by as much."]}, "run_times": {"this_property": ["HSE06 single point with band energies (8 atoms, 50 k-points, bands at 3 k-points): 21 s on 16 vCPUs (AMD EPYC).", "r²SCAN+rVV10 single point with independent-particle optics, 2 runs (8 atoms, 100 k-points): 15 s (1 k-point for the optics, 30 empty bands) and 2.3 min (52 empty bands) on 4 vCPUs (AMD EPYC).", "Together these used 16 vCPU-minutes."]}}